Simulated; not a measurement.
{"formula": "SrBiO3", "space_group": "R3", "property": "surface energy and band edges", "of": {"face": "(2 -1 -1 3)", "terminations": ["Bi, with 2 O at 0.78 Å beneath it as cut", "Bi, with O at 0.77 Å beneath it as cut"]}, "method": {"name": "r²SCAN on a slab", "program": "dft"}, "notes": ["The cut breaks 9.5 Bi–O (2.13 to 2.41 Å) and 6.3 Sr–O (2.40 to 2.64 Å) bonds per nm², for the two new faces together.", "The slab's two sides differ, so its energy and stress are their means, and any pair of numbers is in the order of the terminations.", "The slab is bare and stoichiometric. A learned potential (PET-OMat) chose its cut.", "The values leave out spin–orbit coupling.", "The remaining notes are on the crystal's structure and ground state.", "The gap in r²SCAN is typically 20 to 30% too narrow, by our tests."], "caution": "Some of these results are doubtful; see the notes after them.", "values": {"mean_surface_energy_J_per_m2": null, "ionisation_energy_eV": null, "electron_affinity_eV": null}, "structure": {"cell": {"a": 6.001, "c": 15.801}, "sites": [["Sr", "3a", 0, 0, 0], ["Sr", "3a", 0, 0, 0.2686], ["Bi", "3a", 0, 0, 0.4842], ["Bi", "3a", 0, 0, 0.7834], ["O", "9b", 0.0628, 0.388, 0.066], ["O", "9b", 0.068, 0.7305, 0.55]], "relaxed_in": "r²SCAN", "starting_structure": "a calculated one from the Alexandria database", "slab": {"atoms": 60, "thickness_A": 15.6, "surface_cell": {"a": 6.3, "b": 10.39, "gamma": 74.1}}}, "ground_state": {"method": "r²SCAN", "program": "dft", "energy_above_hull_meV_per_atom": 39, "magnetic_order": "none"}, "notes_on_the_results": {"notes": ["Those differ slightly, which adds to the error of any difference between the runs, and can by itself fail a check.", "As cut, the slab has an electric field inside, from a polar cut or from charge that passes between its sides, and it wasn't relaxed. Another termination of this face needn't have one. Such a field tilts a slab's levels, and makes its energy depend on its thickness. So its figures are unreliable, and none is given as a value.", "The remaining notes are on the crystal's structure and ground state.", "The crystal lies 39 meV per atom above another structure of this formula, a measured one (COD 1008815) in space group P2_1/c."], "on_the_method": {"known_error": "None applies, since it gives no value."}}, "run_times": {"this_property": ["The learned potential PET-OMat, first guess at the structure, which DFT may not use (10 atoms): 11 s on 4 vCPUs (AMD EPYC).", "The learned potential PET-OMat, screening and relaxations of candidate slabs, 6 runs (at most 128 atoms): from 66 s (1 face) to 5.9 min (14 faces) on 16 vCPUs, summing to 15 min.", "r²SCAN single point, 28 runs: from 12 s (20 atoms, 64 k-points) to 14 min (120 atoms, 36 k-points, cell with vacuum) on 16 vCPUs (AMD EPYC), summing to 72 min.", "r²SCAN single point, 9 runs: from 12 s (10 atoms, 80 k-points) to 35 s (40 atoms, 4 k-points, cell with vacuum) on 4 vCPUs (AMD EPYC), summing to 2.8 min.", "r²SCAN single point, 2 runs (40 atoms, cell with vacuum): 27 s (16 k-points) and 80 s (81 k-points) on 16 vCPUs (AMD EPYC).", "r²SCAN relaxation in a fixed cell, 5 runs (cell with vacuum): from 32 s (40 atoms, 6 k-points, 7 steps) to 13 min (120 atoms, 18 k-points, 10 steps) on 16 vCPUs (AMD EPYC), summing to 21 min.", "r²SCAN single point with band energies (60 atoms, 12 k-points, bands at 20 k-points, cell with vacuum): 93 s on 16 vCPUs (AMD EPYC).", "r²SCAN single point with band energies, 2 runs (10 atoms, bands at 1 k-point): 6 s (50 k-points) and 8 s (4×4×4 k-mesh) on 4 vCPUs (AMD EPYC).", "HSE06 single point with band energies (10 atoms, 4×4×4 k-mesh, bands at 1 k-point): 19 s on 16 vCPUs (AMD EPYC).", "HSE06 single point (40 atoms, 4 k-points, cell with vacuum): 45 s on 16 vCPUs (AMD EPYC).", "Together these used 30 vCPU-hours.", "These runs were for 9 cuts of its faces together."]}}